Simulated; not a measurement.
{"compound": "C14H36GeN8", "formula": "C14H36GeN8", "g_per_mol": 389.1, "smiles": "CN(C)C(=[N][Ge]([N]=C(N(C)C)N(C)C)([N](C)C)[N](C)C)N(C)C", "crystal": "The start is a measured structure (at 100 K, Chen et al., 2010, doi:10.1021/om900801w; COD 4063494). As it's used here, it's in P2_1/c and is made of molecules, with 4 C14H36GeN8 in a primitive cell.", "method": "Plane-wave PAW DFT in VASP 6.6.1, at 520 eV, without spin–orbit coupling. rev-vdW-DF2 relaxed the crystal, with its cell and in its starting symmetry unless a mode at Γ proved clearly unstable, and the free molecule. r²SCAN-D4, r²SCAN+rVV10 and, in all but the dearest crystals, PBE0-D4 are single points on those structures. The compound is taken to stay this crystal and to evaporate whole: melting, other crystal forms, the loss of a ligand and decomposition weren't calculated, so a value doesn't show that it can be sublimed. Each molecule is in a cube that keeps it over 9 Å from its images, with a dipole correction. The crystal's k-mesh is 2×1×1 for its energies, in a primitive cell of 8.7×14.8×15.7 Å, and repeats over at least 10.5 Å for its relaxation. PBE0's exact exchange is cut off at 7 Å in both phases. No larger or smaller molecule was tried in the vapour. Its vibrations weren't calculated, so it has no vapour pressure, and the crystal's stability is untested.", "known_errors": ["In a check against measurements, rev-vdW-DF2 met our marks for enthalpies and temperatures, but missed our mark for changes between like compounds. They're mostly halides, carbonyls, cyclopentadienyls and β-diketonates, with no amide or alkoxide. Some vibrations, single points and gases' shapes were redone after its first scores.", "On 69 measured crystals the enthalpy's mean error was 13% in rev-vdW-DF2, 13% in r²SCAN-D4, 19% in r²SCAN+rVV10 and 11% in PBE0-D4, with biases of +8%, +3%, +17% and +3%. Part of that is the measurements', as two of one compound differ by 13% on average, in the 39 that have several. In rev-vdW-DF2 the change between 92 like pairs was off by 14 kJ/mol (81% of its mean size), with the right sign in 40 of the 53 changes of 10 kJ/mol or more.", "On 29, the kelvins at which a measured pressure is reached were off by 8%, 12%, 8% and 12%, in that order of methods, and the pressures by a mean 1.0, 1.6, 1.0 and 1.7 powers of ten. For the 16 metal-organics, hypothetical packings included, log10 of the calculated pressure over the measured one averaged +1.2, +1.9, +0.1 and +2.4, and 9 M(acac)3's entropies of sublimation were 12 to 20% too high, which r²SCAN+rVV10's high enthalpies offset.", "Hypothetical packings were off by 24% in 25 enthalpies and 15% in 6 temperatures, in rev-vdW-DF2. The worst temperature, ZrBr4's, was off by -44%.", "A second DFT program, our DFT code, repeated 44 early crystals' static energies on the same structures. It differed by a mean 1.5% in r²SCAN+rVV10, but was always lower in rev-vdW-DF2: by 4 to 7% for compounds with carbon, and by up to 18% for halides.", "In small crystals, 680 eV (six tested) or finer grids (five) moved the static energies by 0.6% at most. Another 3 Å on the least vacuum and the mesh's least repeat (eleven) moved them by up to 0.3%, or 2% in SbI3. A larger cell for the vibrations moved six crystals' entropies by up to 1.6%, and their lowest optical modes by up to 7%, but in 39 whose first cell had forces of over 0.04 eV/Å it moved the entropy by up to 6%, and in 17 of those a low mode by 10 to 58%. ", "For a random 30 early molecules of over 35 atoms, a longer search of the gas's shapes, from another seed, gained at most 0.6 kJ/mol (0.3% of the static energy). "], "spin": {"net_unpaired_electrons": "0", "about": "No other spin of the crystal's own molecule was calculated."}, "sublimation": [{"change": "C14H36GeN8, crystal → C14H36GeN8, gas", "static_energy_kJ_per_mol": {"rev-vdW-DF2": 137.2, "r²SCAN-D4": 124.2, "r²SCAN+rVV10": 144.2, "PBE0-D4": 111.0, "range": "33.2 kJ/mol, 26% of their mean size"}, "enthalpy_at_298_K_kJ_per_mol_guessed_as_2RT_less": {"rev-vdW-DF2": 132.2, "r²SCAN-D4": 119.2, "r²SCAN+rVV10": 139.2, "PBE0-D4": 106.1, "range": "33.1 kJ/mol, 27% of their mean size"}}], "parts_of_the_first_static_energy_kJ_per_mol": {"parting_the_rigid_molecules_in_rev-vdW-DF2": 149.0, "their_relaxing_in_the_gas_in_rev-vdW-DF2": -11.8, "the_D4_term_of_r²SCAN-D4": 79.7, "the_D4_term_of_PBE0-D4": 125.0}, "in_rev-vdW-DF2": {"mean_bonds_Å": {"measured": {"Ge–N": 1.826}, "relaxed_crystal": {"Ge–N": 1.851}, "gas": {"Ge–N": 1.847}}, "crystal": {"density_g_per_cm3": 1.306, "short_contacts_between_molecules_Å": {"N···H": 2.47, "C···H": 2.66, "H···H": 2.14}, "space_group": "P2_1/c", "hall_symbol": "-P 2ybc", "cell_Å_and_degrees": [8.652, 15.689, 15.751, 90.0, 112.278, 90.0], "fractional_sites": "Ge 0.1259 0.6674 0.8206; N 0.2429 0.7686 0.8406; N 0.0794 0.6141 0.9117; N 0.3837 0.8912 0.9154; N 0.1373 0.8546 0.9335; N 0.3216 0.6449 0.0474; N 0.0637 0.6141 0.0553; N 0.9149 0.6697 0.7267; N 0.2407 0.6025 0.7647; C 0.2499 0.8327 0.8938; C 0.1537 0.6254 0.9999; C 0.3396 0.9799 0.8873; C 0.5292 0.8632 0.8980; C 0.1813 0.9046 0.0172; C 0.9665 0.8242 0.8952; C 0.4440 0.6233 0.0088; C 0.3776 0.7070 0.1213; C 0.1388 0.5784 0.1480; C 0.8832 0.6041 0.0107; C 0.7641 0.6649 0.7457; C 0.8943 0.7243 0.6490; C 0.4174 0.6133 0.7853; C 0.1865 0.5151 0.7426; H 0.3299 0.9898 0.8159; H 0.2189 0.9970 0.8905; H 0.4355 0.0238 0.9319; H 0.5633 0.7979 0.9232; H 0.6340 0.9064 0.9348; H 0.5079 0.8645 0.8240; H 0.3174 0.9115 0.0494; H 0.1369 0.8724 0.0661; H 0.1245 0.9690 0.0035; H 0.9301 0.8118 0.8215; H 0.9477 0.7654 0.9287; H 0.8838 0.8741 0.9037; H 0.3981 0.5698 0.9607; H 0.5608 0.6036 0.0650; H 0.4734 0.6773 0.9722; H 0.4261 0.7645 0.0987; H 0.4799 0.6810 0.1820; H 0.2753 0.7262 0.1421; H 0.0713 0.5196 0.1515; H 0.1358 0.6243 0.2005; H 0.2698 0.5616 0.1626; H 0.8297 0.6551 0.9601; H 0.8297 0.6078 0.0637; H 0.8478 0.5424 0.9751; H 0.7212 0.7278 0.7616; H 0.7825 0.6219 0.8037; H 0.6606 0.6404 0.6844; H 0.7940 0.6996 0.5861; H 0.0105 0.7278 0.6360; H 0.8582 0.7907 0.6591; H 0.4985 0.5723 0.8430; H 0.4534 0.6802 0.8024; H 0.4457 0.5955 0.7246; H 0.2172 0.4926 0.6841; H 0.0503 0.5102 0.7231; H 0.2478 0.4697 0.8003"}, "gas": {"C14H36GeN8": {"search": "The learned potential OrbMol-v2 relaxed 40 shaken starts, with any groups turned, and no other isomer tried. DFT relaxed the shape that it has in the crystal's start, and the potential's lowest. They ended within 0.3 kJ/mol.", "dipole_D": 5.16, "structure_Å": "Ge 0.383 -0.428 -1.085; N -1.069 0.703 -0.935; N 1.224 -0.876 0.497; N -2.562 2.014 0.287; N -2.274 -0.204 0.944; N 1.355 1.231 1.659; N 1.468 -0.790 2.815; N 0.134 -2.089 -1.854; N 1.369 0.409 -2.404; C -1.899 0.798 0.049; C 1.329 -0.160 1.567; C -4.006 2.012 0.506; C -2.112 3.168 -0.474; C -2.461 0.043 2.363; C -2.152 -1.597 0.571; C 1.766 2.029 0.523; C 0.669 1.959 2.712; C 2.510 -0.340 3.734; C 1.273 -2.231 2.850; C 0.198 -3.340 -1.136; C -0.607 -2.157 -3.095; C 1.194 1.785 -2.806; C 2.664 -0.143 -2.735; H -4.546 2.173 -0.449; H -4.330 1.054 0.925; H -4.292 2.820 1.200; H -1.017 3.207 -0.485; H -2.506 4.079 0.003; H -2.460 3.135 -1.525; H -2.419 1.120 2.564; H -1.662 -0.455 2.947; H -3.433 -0.349 2.717; H -2.206 -1.695 -0.521; H -1.204 -2.049 0.913; H -2.987 -2.162 1.023; H 2.432 1.442 -0.121; H 2.312 2.916 0.889; H 0.912 2.376 -0.086; H -0.188 2.522 2.293; H 1.342 2.685 3.205; H 0.291 1.259 3.465; H 3.436 -0.932 3.593; H 2.181 -0.461 4.779; H 2.748 0.714 3.557; H 0.389 -2.505 2.264; H 1.130 -2.541 3.897; H 2.140 -2.777 2.431; H -0.807 -3.744 -0.869; H 0.781 -3.212 -0.214; H 0.693 -4.113 -1.758; H -0.175 -2.929 -3.764; H -0.559 -1.191 -3.619; H -1.680 -2.421 -2.948; H 1.944 2.474 -2.351; H 0.188 2.130 -2.531; H 1.306 1.879 -3.906; H 2.854 -0.065 -3.825; H 2.705 -1.207 -2.461; H 3.505 0.381 -2.223"}}}, "run_times": ["r²SCAN single point on a molecule, to choose its spin, in VASP (59 atoms): 75 s on 16 vCPUs (AMD EPYC).", "rev-vdW-DF2 relaxation of a crystal and its cell in VASP (236 atoms): 1,205 s on 32 vCPUs (AMD EPYC).", "single points on a crystal, up to r²SCAN+rVV10, in VASP (236 atoms): 555 s on 32 vCPUs (AMD EPYC).", "single points on a crystal, up to PBE0, in VASP (236 atoms): 1,534 s on 32 vCPUs (AMD EPYC).", "rev-vdW-DF2 single point on a molecule in its crystal's shape, in VASP (59 atoms): 156 s on 16 vCPUs (Intel Xeon).", "a search of a molecule's shapes, with the learned potential OrbMol-v2 (59 atoms): 349 s on 8 vCPUs (AMD EPYC).", "rev-vdW-DF2 relaxation of a molecule in VASP, 2 runs (59 atoms): 775 to 1,525 s each on 16 vCPUs (AMD EPYC, Intel Xeon).", "single points on a molecule, up to r²SCAN+rVV10, in VASP (59 atoms): 572 s on 16 vCPUs (AMD EPYC).", "single points on a molecule, up to PBE0, in VASP (59 atoms): 453 s on 16 vCPUs (AMD EPYC)."]}